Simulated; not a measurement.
{"subject": "A step of wet etching: the Ge–Si bond of GeH(SiH₃)(OH)–SiH₃, attacked in water by H₂O₂ with HCl, as an oxidant, with 3 further water molecules", "context": "The cluster is a free molecule that stands for one site of SiGe, with no lattice to hold it. The etchant is met in the SC-2 clean. Clusters and etchants are crossed systematically, so this needn't be a workable etch, and one step's rate isn't a film's etch rate.", "cluster_smiles": "[OH][GeH:1]([SiH3])[SiH3:2]", "etchant_smiles": "[OH:3][OH:4].Cl", "numbered_atoms": "1 is the centre, 2 leaves it, and 3 or an atom like it attacks, and parts from 4. Protons on N, O, S and halogens are free to move, so the names are of the starting forms.", "total_charge": 0, "method": {"search": "A learned potential (OrbMol-v2), with a correction for the solvent that we fitted to DFT, searched at random for the complexes, intermediates and saddles, with protons passing directly or by way of the other molecules. It kept only paths on which the named etchant breaks the named bond, though a water may bind the centre too, and which leave the cluster's other bonds whole. So an attack by another of the molecules, on another bond or on a capping group may be faster. Most of that search ran on a quicker network that we taught to copy the potential, which then refined the lowest. All structures are closed shells, so no path by way of radicals, or of the solid's own electrons and holes, was searched.", "structures_and_vibrations": "B3LYP-D4 in PySCF, in a C-PCM continuum of water with SMD's radii (but at least 2 Å for metals), then converged the lowest candidates, followed each saddle downhill to both its ends by relaxations in short steps, and gave the vibrations, by differences of its forces. Its basis is def2-SVP on H to F, and def2-TZVP on heavier atoms without the main groups' f functions, with diffuse functions on N, chalcogens and halogens. Every structure, vibration and energy here is from DFT or beyond. ", "energies": "Final energies are single points by PySCF, in the def2-TZVPD basis with density fitting, in SMD's continuum of water at 25 °C, with SMD18's radii for Br and I and at least 2 Å for each metal. Elements past Kr have def2's scalar-relativistic core potentials, and there is no other relativity, no spin–orbit coupling and no counterpoise correction. The second continuum is C-PCM, with 1.2 times the van der Waals radii (1.32 Å for H, and at least 2.4 Å for metals) and no surface tensions. The values in a vacuum are on the same structures. There most ions with two or more negative charges don't bind their last electrons, which only the basis holds in. CCSD(T) is a composite estimate of its basis limit in a vacuum, with ωB97M-V's solvation energy added: Hartree–Fock in quadruple zeta, MP2's correlation extrapolated from triple and quadruple zeta (both by PySCF), and Psi4's DLPNO-CCSD(T) less its local MP2 in triple zeta, with its normal cut-offs, but for a tight one on pairs and looser ones on triples. The bases are jun-cc-pV(n+d)Z for H, B to F and Al to Cl, cc-pwCVnZ for the d block, and aug-cc-pwCVnZ less its highest diffuse shell for the heavier p block, with core potentials from Cu on. The d block's outer cores and the heavier p block's d shells are correlated, and other cores are frozen. On 14 small reactions of ours, the local approximation was 0.014 eV (0.6% of their mean size) from canonical CCSD(T) on average, and at most 0.04 eV (3%), and bound every complex a little too weakly.", "charges_and_bond_orders": "Charges, Wiberg's bond orders (both in intrinsic atomic orbitals) and frontier levels are ωB97M-V's in SMD. Atoms are numbered by their lines in that point's own structure, and angles are in degrees.", "free_energies": "A free energy adds to each method's energy the zero-point and thermal terms of a rigid rotor and harmonic oscillator, with Grimme's free-rotor entropy for soft modes, at 1 mol/L. Each state is the lowest arrangement that was found for it, with no symmetry number or entropy of conformers, so values are for one bond. Changes of conformer and of hydrogen bonds, the moves of protons away from an intermediate's centre or within the reactants' and products' complexes, and a metal's uptake of water are all taken to be fast.", "barriers_and_rates": "The barrier is the largest rise in free energy along the path, from the separate reactants, their complex, or any intermediate that is reached before that rise's top. B3LYP-D4, with estimated thermal terms, judges which minima off the path are so reached. But where such a minimum seemed deep enough to raise the barrier, and its way in lay within about 30 kJ/mol of that top, ωB97M-V at 25 °C settles it for all methods. Every method's barrier is along the path that is lowest by ωB97M-V, which needn't be its own lowest. Rates are Eyring's, with no tunnelling or recrossing. The continuum is that of pure water at 25 °C at every temperature, which is a rough stand-in for a hot or concentrated bath, and its own entropy is counted in the energy. Bringing molecules together costs a gas's entropy here, so a barrier from the separate reactants probably grows too fast with temperature, by roughly 15 kJ/mol in 100 K, and these rates give no reliable activation energy."}, "known_errors": "These calculations missed their check against measurements, in every method. On 31 measured rates of molecules in water, ωB97M-V's barriers are 13 kJ/mol (17%) off on average, which is over a hundredfold in rate. It orders 49 of 53 clearly different pairs of molecules' rates rightly, but its differences are about as far off as the measured ones are large. Against 19 etch rates of Si, Ge and their compounds, each taken as one site's barrier, it's 27 kJ/mol (30%) off, and orders only 16 of 21 clear pairs rightly, so it doesn't predict selectivities. Its 22 activation energies are 30 kJ/mol (51%) too low on average. No molecule tested an oxidation, fluoride's attack on Si, or any bond of Si or Ge but Si–O, and nothing tested HfO₂, ZrO₂, a low-k film or any III–V compound but AlN. For bonds of Ge, ωB97M-V rightly makes SiGe slower than Si in TMAH, but with a barrier 40 kJ/mol (46%) too high. That of Ge in H₂O₂ is 57 (83%) too high, which wrongly makes it slower than Si there, though it really etches far faster. In our oxidations by peroxides, ωB97M-V is on average 14 kJ/mol (about 12% of the barrier) above CCSD(T) at 100 highest saddles whose O–O is over 1.7 Å, by up to 49, but on average level with it at 292 shorter ones. So a barrier with a long O–O is probably too high, and its choice between two mechanisms with unlike O–O lengths is unreliable. The products' complex is the lowest oxidised form that was found, which may lie further steps beyond the last saddle. In our own tests, three new searches in place of the one, with an earlier and less thorough way of following them up, moved 102 barriers by 4 kJ/mol (6%) on average, 13 of them by over 10, and by at most 26. Converging and vibrating the structures again in a triple-zeta basis on every atom moved 21 smaller cases' barriers by 1.2 kJ/mol (1.4%) on average, and by at most 4. The forces leave out the grid's response. Adding it, on a finer grid, moved 34 structures' free energies by 0.3 kJ/mol on average (0.4% of a typical barrier), and by at most 3.", "separate_reactants": {"about": "The zero of every level is the cluster alone at 1 mol/L, and the etchant together with its waters at 1 mol/L, each in the continuum. That leaves out the coming together of Cl⁻, H₃O⁺ and H₂O₂ from a dilute bath, whose free energy is +42 kJ/mol by ωB97M-V at 1 mol/L, from three waters round each.", "cluster": {"centre": "Ge2", "centre's_charge": 0.5, "centre's_neighbours": [{"atoms": "Ge2–Si4", "group": "SiH₃, which leaves", "length_ang": 2.402, "bond_order": 0.96, "charge": 0.42}, {"atoms": "Ge2–O1", "group": "OH", "length_ang": 1.845, "bond_order": 0.73, "charge": -0.89, "hydrogen_bonds_accepted": 0, "angle_from_the_leaving_atom": 108}, {"atoms": "Ge2–Si3", "group": "SiH₃", "length_ang": 2.402, "bond_order": 0.96, "charge": 0.42, "angle_from_the_leaving_atom": 115}, {"atoms": "Ge2–H6", "group": "H", "length_ang": 1.542, "bond_order": 0.95, "charge": -0.08, "angle_from_the_leaving_atom": 112}], "highest_filled_eV": -9.269, "lowest_empty_eV": 0.856}, "etchant_with_its_waters": {"molecules": "H₂O₂ + Cl⁻ + H₃O⁺ + 2 H₂O", "highest_filled_eV": -9.955}}, "mechanism": "oxidation in several steps", "lowest_path_found": [{"point": "the reactants' complex", "molecules": "GeSi₂H₉O⁺ + H₂O₂ + Cl⁻ + 3 H₂O", "free_energy_at_25_C_kJ_per_mol": {"ωB97M-V": 9.4, "PBE0-D3(BJ)": 7.8, "r²SCAN-D4": 9.7, "LC-ωPBE-D3(BJ)": 10.4, "ωB97M-V in C-PCM": 11.1}, "energy_without_thermal_terms_by_ωB97M-V_kJ_per_mol": -48.5, "centre": "Ge2", "centre's_charge": 0.46, "centre's_neighbours": [{"atoms": "Ge2–Si4", "group": "SiH₃, which leaves", "length_ang": 2.403, "bond_order": 0.97, "charge": 0.45}, {"atoms": "Ge2–O1", "group": "OH₂", "length_ang": 1.918, "bond_order": 0.6, "charge": -0.69, "hydrogen_bonds_accepted": 0, "angle_from_the_leaving_atom": 107}, {"atoms": "Ge2–Si3", "group": "SiH₃", "length_ang": 2.401, "bond_order": 0.98, "charge": 0.46, "angle_from_the_leaving_atom": 118}, {"atoms": "Ge2–H12", "group": "H", "length_ang": 1.54, "bond_order": 0.95, "charge": -0.06, "angle_from_the_leaving_atom": 113}]}, {"point": "saddle 1", "what": "Between the two ends of its descents, Si4–O5 forms, H23 moves from O9 to O8 and H24 moves from O5 to O9.", "unstable_mode_per_cm": "666i", "that_mode_mostly_changes": ["O8–H23", "O9–H23"], "free_energy_at_25_C_kJ_per_mol": {"ωB97M-V": 78.8, "PBE0-D3(BJ)": 74.9, "r²SCAN-D4": 65.9, "LC-ωPBE-D3(BJ)": 84.4, "ωB97M-V in C-PCM": 82.2}, "energy_without_thermal_terms_by_ωB97M-V_kJ_per_mol": 22.7, "centre": "Ge2", "centre's_charge": 0.38, "centre's_neighbours": [{"atoms": "Ge2–Si4", "group": "SiH₃(O), which leaves", "length_ang": 2.4, "bond_order": 0.92, "charge": 0.59}, {"atoms": "Ge2–O1", "group": "OH₂", "length_ang": 1.992, "bond_order": 0.51, "charge": -0.65, "hydrogen_bonds_accepted": 0, "angle_from_the_leaving_atom": 113}, {"atoms": "Ge2–Si3", "group": "SiH₃", "length_ang": 2.407, "bond_order": 0.98, "charge": 0.45, "angle_from_the_leaving_atom": 121}, {"atoms": "Ge2–H12", "group": "H", "length_ang": 1.545, "bond_order": 0.96, "charge": -0.06, "angle_from_the_leaving_atom": 113}], "other_changing_bonds": [{"atoms": "Si4–O5", "length_ang": 1.985, "bond_order": 0.31}, {"atoms": "O5–H24", "length_ang": 1.399, "bond_order": 0.27}, {"atoms": "O8–H23", "length_ang": 1.248, "bond_order": 0.39}, {"atoms": "O9–H23", "length_ang": 1.175, "bond_order": 0.45}, {"atoms": "O9–H24", "length_ang": 1.08, "bond_order": 0.57}]}, {"point": "intermediate 1", "what": "an intermediate with the bond whole", "molecules": "GeSi₂H₁₀O₃ + Cl⁻ + H₃O⁺ + 2 H₂O", "free_energy_at_25_C_kJ_per_mol": {"ωB97M-V": 66.6, "PBE0-D3(BJ)": 63.6, "r²SCAN-D4": 58.8, "LC-ωPBE-D3(BJ)": 72.5, "ωB97M-V in C-PCM": 66.3}, "energy_without_thermal_terms_by_ωB97M-V_kJ_per_mol": 10.5, "centre": "Ge2", "centre's_charge": 0.34, "centre's_neighbours": [{"atoms": "Ge2–Si4", "group": "SiH₃(O), which leaves", "length_ang": 2.383, "bond_order": 0.91, "charge": 0.64}, {"atoms": "Ge2–O1", "group": "OH₂", "length_ang": 1.996, "bond_order": 0.49, "charge": -0.67, "hydrogen_bonds_accepted": 0, "angle_from_the_leaving_atom": 125}, {"atoms": "Ge2–Si3", "group": "SiH₃", "length_ang": 2.404, "bond_order": 0.98, "charge": 0.44, "angle_from_the_leaving_atom": 116}, {"atoms": "Ge2–H12", "group": "H", "length_ang": 1.546, "bond_order": 0.96, "charge": -0.07, "angle_from_the_leaving_atom": 111}]}, {"point": "saddle 2", "what": "Between the two ends of its descents, Ge2–Si4 breaks.", "unstable_mode_per_cm": "121i", "that_mode_mostly_changes": ["Ge2–Si4", "Si4–O5"], "free_energy_at_25_C_kJ_per_mol": {"ωB97M-V": 88.6, "PBE0-D3(BJ)": 88.6, "r²SCAN-D4": 75.1, "LC-ωPBE-D3(BJ)": 107.6, "ωB97M-V in C-PCM": 87.2}, "energy_without_thermal_terms_by_ωB97M-V_kJ_per_mol": 25.3, "centre": "Ge2", "centre's_charge": 0.31, "centre's_neighbours": [{"atoms": "Ge2–Si4", "group": "SiH₃(O), which leaves", "length_ang": 2.543, "bond_order": 0.67, "charge": 0.72}, {"atoms": "Ge2–O1", "group": "OH₂", "length_ang": 2.011, "bond_order": 0.5, "charge": -0.66, "hydrogen_bonds_accepted": 0, "angle_from_the_leaving_atom": 111}, {"atoms": "Ge2–Si3", "group": "SiH₃", "length_ang": 2.417, "bond_order": 0.99, "charge": 0.42, "angle_from_the_leaving_atom": 128}, {"atoms": "Ge2–H12", "group": "H", "length_ang": 1.563, "bond_order": 0.94, "charge": -0.09, "angle_from_the_leaving_atom": 110}], "other_changing_bonds": [{"atoms": "Si4–O5", "length_ang": 1.803, "bond_order": 0.47}]}, {"point": "intermediate 2", "what": "an intermediate with the bond broken and nothing in its place", "molecules": "GeSiH₆O + SiH₄O₂ + Cl⁻ + H₃O⁺ + 2 H₂O", "free_energy_at_25_C_kJ_per_mol": {"ωB97M-V": 46.8, "PBE0-D3(BJ)": 57.5, "r²SCAN-D4": 52.5, "LC-ωPBE-D3(BJ)": 73.8, "ωB97M-V in C-PCM": 43.7}, "energy_without_thermal_terms_by_ωB97M-V_kJ_per_mol": -5.4, "centre": "Ge2", "centre's_charge": 0.02, "centre's_neighbours": [{"atoms": "Ge2–Si4", "group": "SiH₃(O), which leaves", "length_ang": 4.953, "bond_order": 0, "charge": 1.01}, {"atoms": "Ge2–O1", "group": "OH₂", "length_ang": 2.109, "bond_order": 0.46, "charge": -0.68, "hydrogen_bonds_accepted": 0, "angle_from_the_leaving_atom": 100}, {"atoms": "Ge2–Si3", "group": "SiH₃", "length_ang": 2.452, "bond_order": 1.02, "charge": 0.36, "angle_from_the_leaving_atom": 64}, {"atoms": "Ge2–H12", "group": "H", "length_ang": 1.591, "bond_order": 0.95, "charge": -0.12, "angle_from_the_leaving_atom": 157}]}, {"point": "saddle 3", "what": "Between the two ends of its descents, Ge2–O5 forms, O5–O6 breaks and H22 moves from O8 to O6.", "unstable_mode_per_cm": "58i", "that_mode_mostly_changes": ["Ge2–O5"], "free_energy_at_25_C_kJ_per_mol": {"ωB97M-V": 84.6, "PBE0-D3(BJ)": 88.2, "r²SCAN-D4": 74.6, "LC-ωPBE-D3(BJ)": 116.1, "ωB97M-V in C-PCM": 85.0}, "energy_without_thermal_terms_by_ωB97M-V_kJ_per_mol": 27.7, "centre": "Ge2", "centre's_charge": 0.15, "centre's_neighbours": [{"atoms": "Ge2–Si4", "group": "SiH₃(O), which leaves", "length_ang": 3.042, "bond_order": 0.23, "charge": 0.91}, {"atoms": "Ge2–O1", "group": "OH₂", "length_ang": 2.105, "bond_order": 0.44, "charge": -0.66, "hydrogen_bonds_accepted": 0, "angle_from_the_leaving_atom": 99}, {"atoms": "Ge2–Si3", "group": "SiH₃", "length_ang": 2.454, "bond_order": 0.99, "charge": 0.37, "angle_from_the_leaving_atom": 138}, {"atoms": "Ge2–O5", "group": "O(O)(Si)", "length_ang": 2.796, "bond_order": 0.09, "charge": -0.54, "hydrogen_bonds_accepted": 0, "angle_from_the_leaving_atom": 34}, {"atoms": "Ge2–H12", "group": "H", "length_ang": 1.588, "bond_order": 0.94, "charge": -0.13, "angle_from_the_leaving_atom": 124}], "other_changing_bonds": [{"atoms": "O5–O6", "length_ang": 1.523, "bond_order": 0.93}]}, {"point": "the products' complex", "molecules": "GeSi₂H₈O₂ + Cl⁻ + H₃O⁺ + 3 H₂O", "free_energy_at_25_C_kJ_per_mol": {"ωB97M-V": -447.2, "PBE0-D3(BJ)": -429.3, "r²SCAN-D4": -441.3, "LC-ωPBE-D3(BJ)": -441.2, "ωB97M-V in C-PCM": -451.2}, "energy_without_thermal_terms_by_ωB97M-V_kJ_per_mol": -511.7, "centre": "Ge2", "centre's_charge": 0.99, "centre's_neighbours": [{"atoms": "Ge2–Si4", "group": "SiH₃(O), which leaves", "length_ang": 3.2, "bond_order": 0, "charge": 1.02}, {"atoms": "Ge2–O1", "group": "OH", "length_ang": 1.815, "bond_order": 0.76, "charge": -0.84, "hydrogen_bonds_accepted": 1}, {"atoms": "Ge2–Si3", "group": "SiH₃", "length_ang": 2.395, "bond_order": 0.95, "charge": 0.44}, {"atoms": "Ge2–O6", "group": "O(Si)", "length_ang": 1.832, "bond_order": 0.67, "charge": -0.97, "hydrogen_bonds_accepted": 1}, {"atoms": "Ge2–H12", "group": "H", "length_ang": 1.535, "bond_order": 0.92, "charge": -0.08}]}], "barrier": {"at_25_C_kJ_per_mol": {"ωB97M-V": 88.6, "PBE0-D3(BJ)": 88.6, "r²SCAN-D4": 75.1, "LC-ωPBE-D3(BJ)": 116.1, "ωB97M-V in C-PCM": 87.2}, "range_over_the_methods_kJ_per_mol": 41.0, "that_range_as_percent_of_ωB97M-V's_barrier": 46, "by_ωB97M-V_it_runs": "from the separate reactants to saddle 2", "its_parts_by_ωB97M-V_kJ_per_mol": {"energy_in_a_vacuum": 11.4, "the_continuum": 13.9, "zero_point_energy": 6.0, "thermal_enthalpy": -2.8, "minus_T_times_entropy": 60.0}, "the_same_rise_by_the_structures'_B3LYP-D4_kJ_per_mol": 86.9}, "rates": [{"celsius": 25, "barrier_by_ωB97M-V_kJ_per_mol": 88.6, "log10_of_the_rate_per_second_with_1_mol_per_L_of_etchant_with_its_parts_together": {"ωB97M-V": -2.7, "PBE0-D3(BJ)": -2.7, "r²SCAN-D4": -0.4, "LC-ωPBE-D3(BJ)": -7.5, "ωB97M-V in C-PCM": -2.5}}, {"celsius": 80, "barrier_by_ωB97M-V_kJ_per_mol": 99.7, "log10_of_the_rate_per_second_with_1_mol_per_L_of_etchant_with_its_parts_together": {"ωB97M-V": -1.9, "PBE0-D3(BJ)": -1.9, "r²SCAN-D4": 0.1, "LC-ωPBE-D3(BJ)": -5.8, "ωB97M-V in C-PCM": -1.7}}], "another_path": {"mechanism": "oxidation in several steps", "points": ["the reactants' complex", "saddle 1", "intermediate 1", {"point": "saddle 4", "what": "Between the two ends of its descents, Ge2–O5 forms, Ge2–Si4 breaks, O5–O6 breaks and H26 moves from O10 to O6.", "unstable_mode_per_cm": "164i", "that_mode_mostly_changes": ["Ge2–O5", "O5–O6"], "free_energy_at_25_C_kJ_per_mol": {"ωB97M-V": 88.7, "PBE0-D3(BJ)": 84.6, "r²SCAN-D4": 63.1, "LC-ωPBE-D3(BJ)": 114.8, "ωB97M-V in C-PCM": 82.7}, "energy_without_thermal_terms_by_ωB97M-V_kJ_per_mol": 30.7, "centre": "Ge2", "centre's_charge": 0.26, "centre's_neighbours": [{"atoms": "Ge2–Si4", "group": "SiH₃(O), which leaves", "length_ang": 2.712, "bond_order": 0.47, "charge": 0.82}, {"atoms": "Ge2–O1", "group": "OH₂", "length_ang": 2.033, "bond_order": 0.5, "charge": -0.67, "hydrogen_bonds_accepted": 0, "angle_from_the_leaving_atom": 112}, {"atoms": "Ge2–Si3", "group": "SiH₃", "length_ang": 2.432, "bond_order": 0.98, "charge": 0.4, "angle_from_the_leaving_atom": 118}, {"atoms": "Ge2–O5", "group": "O(O)(Si)", "length_ang": 2.718, "bond_order": 0.12, "charge": -0.55, "hydrogen_bonds_accepted": 1, "angle_from_the_leaving_atom": 37}, {"atoms": "Ge2–H12", "group": "H", "length_ang": 1.568, "bond_order": 0.95, "charge": -0.1, "angle_from_the_leaving_atom": 126}], "other_changing_bonds": [{"atoms": "O5–O6", "length_ang": 1.551, "bond_order": 0.89}, {"atoms": "O6–H26", "length_ang": 1.572, "bond_order": 0.16}, {"atoms": "O10–H26", "length_ang": 1.02, "bond_order": 0.67}]}, "the products' complex"], "barrier_at_25_C_kJ_per_mol": {"ωB97M-V": 88.7, "PBE0-D3(BJ)": 84.6, "r²SCAN-D4": 65.9, "LC-ωPBE-D3(BJ)": 114.8, "ωB97M-V in C-PCM": 82.7}}, "net_reaction": {"about": "That bond's reaction with the neutral reagent, between separate molecules in the continuum with no explicit water, each at 1 mol/L but for water, which is pure. The path's own products may differ from these, as by taking up water. Against eight measured equilibria, ωB97M-V's net reactions are 28 kJ/mol (109%) too favourable for the four in which HF replaces a borate's OH, and 6 (47%) off on average for the rest.", "smiles": "OO + [OH][GeH]([SiH3])[SiH3] >> O + [OH][GeH]([SiH3])[O][SiH3]", "free_energy_at_25_C_kJ_per_mol": {"ωB97M-V": -447.1, "PBE0-D3(BJ)": -425.2, "r²SCAN-D4": -437.4, "LC-ωPBE-D3(BJ)": -440.9, "CCSD(T)": -454.3, "ωB97M-V in C-PCM": -446.5}, "energy_without_thermal_terms_by_ωB97M-V_kJ_per_mol": -462.8}, "starts_in_the_search": 9178, "series": ["Ge(SiH₃)–SiH₃, with H or OH on the centre, in which what changes is the number of OH groups on the centre", "GeH(SiH₃)(OH)–SiH₃ with each etchant"], "structures_ang": {"the separate cluster": ["O -0.062 -1.923 1.148", "Ge 0.509 -0.267 0.570", "Si -1.205 1.333 1.089", "Si 1.058 -0.444 -1.761", "H -0.868 -2.200 0.685", "H 1.766 -0.060 1.440", "H -2.443 0.994 0.341", "H -0.759 2.695 0.695", "H -1.500 1.316 2.546", "H -0.163 -0.792 -2.533", "H 1.589 0.853 -2.253", "H 2.079 -1.503 -1.968"], "the reactants' complex": ["O 0.066 1.615 -0.163", "Ge -1.755 1.335 -0.699", "Si -2.924 1.029 1.376", "Si -1.737 -0.474 -2.280", "O 1.650 -1.955 -0.999", "O 2.877 -2.300 -0.326", "Cl 3.844 0.379 0.975", "O 1.979 0.738 -1.556", "O 0.016 -1.980 1.105", "O 0.926 0.482 1.991", "H 0.334 1.225 0.737", "H -2.040 2.696 -1.360", "H -4.375 1.117 1.078", "H -2.597 -0.307 1.930", "H -2.528 2.092 2.331", "H -0.660 -0.251 -3.275", "H -3.061 -0.478 -2.951", "H -1.524 -1.756 -1.570", "H -0.925 -1.910 0.881", "H 1.902 0.463 1.808", "H 0.814 0.904 2.858", "H 2.697 0.827 -0.887", "H 1.799 -0.233 -1.540", "H 0.821 1.295 -0.812", "H 0.976 -1.991 -0.255", "H 0.245 -1.121 1.528", "H 3.180 -1.441 0.074"], "saddle 1": ["O -1.446 -1.078 0.735", "Ge -2.070 0.813 0.779", "Si -1.708 1.321 3.104", "Si -1.107 2.161 -0.958", "O 0.324 0.846 -1.363", "O 1.455 0.876 -0.461", "Cl 1.219 -1.151 2.027", "O 1.733 -2.608 -0.716", "O -0.232 -1.547 -1.642", "O 3.350 -0.742 -1.677", "H -0.564 -1.191 1.223", "H -3.561 0.492 0.537", "H -0.343 1.861 3.308", "H -2.705 2.348 3.502", "H -1.899 0.100 3.926", "H -1.499 1.832 -2.359", "H -0.012 3.103 -0.607", "H -2.276 3.135 -0.671", "H -1.260 -1.389 -0.188", "H 1.217 0.278 0.290", "H 2.775 -0.049 -1.273", "H 1.652 -2.330 0.230", "H 0.711 -2.124 -1.244", "H 0.014 -0.497 -1.605", "H -0.458 -1.803 -2.551", "H 4.221 -0.627 -1.266", "H 2.467 -2.027 -1.079"], "intermediate 1": ["O 0.759 -0.920 1.006", "Ge -0.639 0.496 1.157", "Si -0.119 1.246 3.381", "Si -1.024 2.203 -0.460", "O 0.444 1.929 -1.608", "O 1.707 2.277 -0.987", "Cl 3.175 -0.543 -0.760", "O -0.339 -3.181 0.211", "O -1.145 -1.773 -2.027", "O 0.817 -0.299 -2.685", "H 0.381 -1.808 0.723", "H -1.821 -0.499 1.195", "H 1.308 1.658 3.418", "H -0.967 2.412 3.738", "H -0.333 0.165 4.377", "H -1.839 1.916 -1.678", "H -0.533 3.570 -0.142", "H -2.259 2.286 0.517", "H 1.564 -0.745 0.432", "H 2.154 1.406 -0.844", "H 0.603 0.659 -2.290", "H -1.033 -3.507 0.808", "H -0.913 -2.317 -1.237", "H -1.864 -1.192 -1.732", "H 0.031 -0.920 -2.409", "H 1.626 -0.586 -2.174", "H 0.259 -3.933 0.070"], "saddle 2": ["O 0.410 1.826 -0.187", "Ge -1.418 1.134 -0.661", "Si -2.542 1.075 1.478", "Si -1.268 -0.697 -2.419", "O 0.057 -1.059 -1.251", "O 1.135 -1.921 -1.803", "Cl 0.872 2.219 2.747", "O 2.540 0.173 -0.623", "O 2.078 -0.373 1.875", "O 0.138 -1.881 1.338", "H 0.558 2.029 0.790", "H -1.904 2.464 -1.322", "H -3.946 0.682 1.169", "H -1.968 0.040 2.374", "H -2.573 2.379 2.188", "H -2.734 -0.366 -2.680", "H -1.364 -2.144 -2.823", "H -0.571 0.049 -3.504", "H 2.392 -0.156 0.933", "H -0.045 -1.579 0.411", "H -0.656 -1.658 1.850", "H 2.263 -0.627 -1.127", "H 3.405 0.445 -0.967", "H 1.158 1.224 -0.455", "H 1.703 0.492 2.247", "H 1.260 -1.017 1.730", "H 1.022 -2.754 -1.309"], "intermediate 2": ["O -1.358 -1.571 0.684", "Ge -2.072 0.063 -0.442", "Si -2.348 1.465 1.551", "Si 1.543 3.349 0.378", "O 1.702 1.759 -0.199", "O 2.849 1.137 0.431", "Cl 1.484 -1.194 1.832", "O 1.539 -2.064 -1.198", "O -0.811 -3.524 -1.095", "O 0.761 0.135 -2.046", "H -1.218 -2.338 0.065", "H -3.542 -0.540 -0.384", "H -1.047 2.011 2.036", "H -3.191 2.651 1.210", "H -2.989 0.808 2.730", "H 1.371 3.324 1.844", "H 0.335 3.814 -0.334", "H 2.746 4.123 0.002", "H -0.460 -1.397 1.076", "H 2.413 0.386 0.932", "H 1.169 0.808 -1.422", "H 1.114 -0.830 -1.715", "H 1.644 -1.882 -0.233", "H -1.387 -3.535 -1.878", "H -0.787 -4.443 -0.780", "H -0.219 0.151 -1.799", "H 0.759 -2.668 -1.245"], "saddle 3": ["O -1.041 2.275 0.426", "Ge -1.689 0.318 0.852", "Si -3.702 1.120 2.003", "Si -0.983 -0.993 -1.800", "O -0.332 -1.776 -0.410", "O 0.587 -2.916 -0.829", "Cl 1.942 2.548 0.045", "O 2.752 -1.572 -0.226", "O 2.111 -0.078 1.741", "O 2.860 0.310 -1.953", "H -0.050 2.349 0.273", "H -0.751 0.295 2.134", "H -3.475 2.225 2.981", "H -4.728 1.609 1.036", "H -4.328 -0.010 2.751", "H -0.540 0.405 -1.999", "H -2.447 -1.138 -1.959", "H -0.355 -1.781 -2.897", "H 2.483 -1.029 0.614", "H 2.521 1.074 -1.425", "H 2.241 0.212 -2.694", "H 1.977 -2.181 -0.444", "H 2.804 -0.869 -0.981", "H -1.457 2.622 -0.383", "H 2.075 0.800 1.288", "H 1.192 -0.234 2.024", "H 0.331 -3.584 -0.166"], "the products' complex": ["O 0.814 1.606 0.179", "Ge 1.957 0.382 0.878", "Si 1.604 -0.002 3.215", "Si 2.066 -1.971 -1.288", "O -1.255 -1.411 0.437", "O 1.486 -1.177 0.040", "Cl -1.746 1.330 1.941", "O -3.453 1.523 -0.671", "O 0.117 0.984 -2.360", "O -1.996 -0.316 -1.748", "H -1.158 0.203 -2.058", "H 3.327 0.774 0.306", "H 1.336 1.287 3.893", "H 0.473 -0.943 3.375", "H 2.848 -0.608 3.752", "H 2.830 -3.171 -0.864", "H 2.957 -1.081 -2.075", "H 0.916 -2.398 -2.120", "H -1.428 -0.644 1.032", "H -0.273 -1.433 0.354", "H -0.037 1.614 0.683", "H -3.005 1.541 0.212", "H -4.371 1.268 -0.487", "H 0.409 1.291 -1.460", "H -0.073 1.789 -2.866", "H -2.643 0.395 -1.397", "H -1.701 -0.833 -0.899"], "saddle 4": ["O -0.384 1.663 0.703", "Ge -1.544 1.150 -0.886", "Si -3.631 1.992 0.036", "Si -1.367 -1.489 -1.487", "O 0.232 -0.893 -1.136", "O 1.328 -1.989 -1.067", "Cl -0.581 -0.509 2.775", "O 2.008 1.231 -0.380", "O 3.483 -0.051 1.520", "O 1.731 -1.877 1.485", "H -0.450 0.969 1.430", "H -1.016 2.337 -1.763", "H -4.102 1.117 1.144", "H -3.512 3.379 0.564", "H -4.675 1.984 -1.025", "H -2.079 -1.172 -2.758", "H -2.338 -1.738 -0.388", "H -0.869 -2.894 -1.781", "H 4.353 -0.340 1.202", "H 0.914 -1.445 1.909", "H 2.497 -1.172 1.541", "H 1.595 0.512 -0.901", "H 2.347 1.870 -1.027", "H 0.568 1.639 0.395", "H 3.101 0.506 0.796", "H 1.542 -2.000 0.490", "H 0.847 -2.779 -1.394"]}, "run_times": ["search by a learned potential (OrbMol-v2) plus a model of solvation (27 atoms): 862 s on 32 vCPUs (Intel Xeon).", "convergence of saddles, with the descents to their ends, by B3LYP-D4 in C-PCM water, in PySCF, 4 runs (27 atoms): 663 to 1,139 s each on 8 vCPUs (AMD EPYC).", "relaxation of the lowest candidates by B3LYP-D4 in C-PCM water, in PySCF, 5 runs (27 atoms): 136 to 529 s each on 8 vCPUs (AMD EPYC, Intel Xeon).", "vibrations by B3LYP-D4 in C-PCM water, in PySCF, 8 runs (27 atoms): 472 to 714 s each on 32 vCPUs (AMD EPYC).", "def2-TZVPD single points in PySCF, in four functionals in SMD water, and in ωB97M-V also in C-PCM and a vacuum, 14 runs (3 to 27 atoms): 18 to 1,782 s each on 4 vCPUs (AMD EPYC, Intel Xeon).", "search by a learned potential (OrbMol-v2) plus a model of solvation, 3 runs (12 to 15 atoms): 15 to 351 s each on 16 vCPUs (AMD EPYC).", "relaxation of the lowest candidates by B3LYP-D4 in C-PCM water, in PySCF, 5 runs (3 to 15 atoms): 17 to 219 s each on 4 vCPUs (AMD EPYC).", "vibrations by B3LYP-D4 in C-PCM water, in PySCF, 4 runs (3 to 15 atoms): 7 to 344 s each on 4 vCPUs (AMD EPYC).", "search by a learned potential (OrbMol-v2) plus a model of solvation, 2 runs (3 to 4 atoms): 10 to 60 s each on 4 vCPUs (AMD EPYC).", "vibrations by B3LYP-D4 in C-PCM water, in PySCF (13 atoms): 101 s on 16 vCPUs (Intel Xeon)."]}